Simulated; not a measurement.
{"formula": "V8W5", "space_group": "R-3m", "property": "Bader charges", "method": {"name": "r²SCAN, with Bader's analysis of the density", "program": "our DFT code", "known_error": "In our tests on over 100 crystals, our DFT code's and VASP's mean charges of an element differed by 0.01 e in the median, and by about 0.3 e at most, in perchlorates, where our DFT code's match a calculation with all the electrons."}, "notes": ["Sites are numbered by element in the order of the structure's list, and are given only where an element's atoms differ by 0.05 e or more.", "A Bader charge is not an oxidation state: in a salt it's usually smaller, and in an alloy it also counts how the atoms share the space.", "Our own script averages the atoms' charges, and gives any maximum of the density on a bond between two like atoms of a non-metal or metalloid to those atoms.", "Electrons between the atoms, as in an electride, count as an atom's unless the density has a maximum there.", "The values leave out spin–orbit coupling.", "The remaining notes are on the crystal's structure and ground state.", "r²SCAN can give a metal moments that are too large, or that the real one lacks, and can choose the wrong order."], "structure": {"cell": {"a": 4.918, "c": 26.847}, "sites": [["V", "6c", 0, 0, 0.4574], ["V", "18h", 0.1642, 0.8358, 0.7443], ["W", "3a", 0, 0, 0], ["W", "6c", 0, 0, 0.1679], ["W", "6c", 0, 0, 0.3522]], "relaxed_in": "r²SCAN", "starting_structure": "a calculated one from the Open Quantum Materials Database"}, "values": {"mean_charges_e": {"V": 0.4, "W": -0.64}, "charges_of_unlike_sites_e": {"V1": 0.58, "V2": 0.34, "W1": -1.08, "W2": -0.75, "W3": -0.31}, "mean_basin_volumes_Å3": {"V": 11.4, "W": 19.2}}, "ground_state": {"method": "r²SCAN", "program": "our DFT code", "energy_above_hull_meV_per_atom": 93, "magnetic_order": "antiferromagnetic"}, "run_times": {"this_property": ["Our DFT code, r²SCAN single point with Bader charges (26 atoms, 256 k-points, spin-polarised): 2.6 min on 16 vCPUs (Intel Xeon)."]}}